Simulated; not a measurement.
{"formula": "Pd2PoO4", "space_group": "I4_1/a", "property": "band gap", "method": {"name": "HSE06, without phonons or spin–orbit coupling, but for the values that name the coupling", "program": "dft", "known_error": "We have no test on such crystals, and in our tests on nine compounds of Pd, Pt or Ir without moments, none an oxide, fluoride or chloride, HSE06 missed the measured gap by 0.3 eV on average, either way."}, "notes": ["HSE06's band edges were sought on its k-mesh, at points where the ground state's bands lie at or near their edges, and where its own levels pointed to a narrower gap. So a place that symmetry doesn't fix is usually taken from those bands, and is only rough.", "The change that spin–orbit coupling makes to the gap is from HSE06 made self-consistent with it.", "Coordinates of k are in the reciprocal axes of the conventional cell.", "The remaining notes are on the crystal's structure and ground state.", "Nearly all the compounds of Po from which the hull is built are copies of like elements' compounds, so a missing competing phase is likelier than usual.", "The ground state's two gaps alone don't show whether spin–orbit coupling has inverted the bands."], "values": {"band_gap_eV": 1.56, "gap_type": "indirect", "valence_top_at": "near k = (0.58, 0.02, 0.05)", "conduction_bottom_at": "near k = (0.29, 0.17, 0.37)", "least_direct_gap_eV": 1.6, "least_direct_gap_at": "Γ", "band_gap_with_spin_orbit_eV": 1.26, "least_direct_gap_with_spin_orbit_eV": 1.42}, "structure": {"origin_choice": 2, "cell": {"a": 5.878, "c": 9.888}, "sites": [["Pd", "8c", 0, 0, 0], ["Po", "4b", 0, 0.25, 0.625], ["O", "16f", 0.1594, 0.0617, 0.8203]], "relaxed_in": "r²SCAN", "starting_structure": "a guess, made by putting other elements into another crystal's structure, with its cell estimated from like compounds, by learned potentials and a fit to DFT's volumes"}, "ground_state": {"method": "r²SCAN", "program": "dft", "energy_above_hull_meV_per_atom": 20, "band_gap_eV": 0.28, "band_gap_with_spin_orbit_eV": 0.24, "magnetic_order": "none"}, "run_times": {"this_property": ["HSE06 single point with band energies (14 atoms, 5×5×5 k-mesh, bands at 4 k-points): 50 s on 16 vCPUs (Intel Xeon).", "HSE06+SOC single point with band energies (14 atoms, 5×5×5 k-mesh, bands at 4 k-points): 7.3 min on 32 vCPUs (Intel Xeon).", "Together these used 4.1 vCPU-hours."]}}